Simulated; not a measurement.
{"formula": "La2Rh3Ir", "space_group": "R-3m", "property": "surface energy and work function", "of": {"face": "(0 0 0 1)", "termination": "half a plane of Ir, with La at 0.55 Å beneath it as cut"}, "method": {"name": "r²SCAN on a slab", "program": "dft", "known_error": "In our r²SCAN tests, work functions were 0.2 eV too low on average and up to 0.7 (37 faces of 16 crystals), and five elements' mean surface energies within 21% of measurement; compounds' are untested."}, "notes": ["The surface stress is rough: in our test on one face of a metal, it went from 0.8 to 1.9 N/m with the mesh and the thickness.", "The cut leaves half of one plane on each side, and a face that ends in a whole plane can have very different values.", "The cut breaks 23.6 La–Rh (3.18 Å), 11.8 La–Ir (3.18 Å), 11.8 La–La (3.32 Å) and 11.8 Rh–Ir (2.71 Å) bonds per nm², for the two new faces together.", "The slab is bare and stoichiometric. A learned potential (PET-OMat) chose its cut and starting positions, from which r²SCAN relaxed it. A reconstruction may have been missed, and no other thickness was tried.", "The values leave out spin–orbit coupling."], "values": {"surface_energy_J_per_m2": 1.68, "work_function_eV": 2.98, "tensile_surface_stress_averaged_over_directions_N_per_m": 2.6, "outer_atoms_move_out_from_slab_middle_A": {"Ir": -0.12}}, "structure": {"cell": {"a": 5.419, "c": 13.277}, "sites": [["La", "6c", 0, 0, 0.3748], ["Rh", "9d", 0.5, 0, 0.5], ["Ir", "3a", 0, 0, 0]], "relaxed_in": "r²SCAN", "starting_structure": "a calculated one from the Alexandria database", "slab": {"atoms": 48, "thickness_A": 17.7, "surface_cell": {"a": 5.42, "b": 9.39, "gamma": 90.0}}}, "ground_state": {"method": "r²SCAN", "program": "dft", "energy_above_hull_meV_per_atom": 0, "magnetic_order": "none"}, "notes_on_the_results": {"notes": ["Another cut of this face gives 1.74 J/m², as the mean of its two sides."]}, "run_times": {"this_property": ["The learned potential PET-OMat, first guess at the structure, which DFT may not use (6 atoms): 9 s on 4 vCPUs (AMD EPYC).", "The learned potential PET-OMat, screening and relaxations of candidate slabs, 3 runs (at most 112 atoms): from 53 s (1 face) to 6.5 min (12 faces) on 16 vCPUs (AMD EPYC), summing to 8.3 min.", "r²SCAN relaxation in a fixed cell, 7 runs (cell with vacuum): from 47 s (24 atoms, 49 k-points, 5 steps) to 6.8 min (48 atoms, 25 k-points, 11 steps) on 16 vCPUs (Intel Xeon), summing to 18 min.", "r²SCAN single point, 11 runs: from 30 s (24 atoms, 100 k-points, cell with vacuum) to 6.3 min (48 atoms, 60 k-points, cell with vacuum) on 16 vCPUs (Intel Xeon), summing to 23 min.", "r²SCAN single point, 3 runs (6 atoms): from 66 s (1,500 k-points) to 2.1 min (1,700 k-points) on 4 vCPUs (Intel Xeon), summing to 4.5 min.", "Together these used 14 vCPU-hours.", "These runs were for 7 cuts of its faces together."]}}